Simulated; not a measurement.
{"material": "amorphous Y₂O₃", "defect": "Mo in place of Y", "method": "These results are calculated by density functional theory, in the hybrid HSE06 unless a key names another functional. The film is modelled by 6 periodic cells, with no surface, which were chosen from 12 for a low energy and a wide gap. First the learned potential PET-MAD-S 1.6 quenched them from the melt at about 600 K/ps, with springs to keep hot anions from pairing. r²SCAN then aged each by keeping whichever of over 100 local disturbances lowered it, and r²SCAN+rVV10 relaxed it to zero stress. Plain r²SCAN then relaxed its atoms once more. Each site is a random Y atom of a cell. The film only relaxes about the defect, and isn't melted or annealed with it, so an impurity that was there during growth may be bonded otherwise. Our plane-wave PAW DFT code relaxed each charge at fixed volume and spin, first in r²SCAN (500 eV) from distorted starts and from the neighbouring charges' structures, and then in HSE06 (450 eV) from the best of those, at the k-point (¼, ¼, ¼), with Γ too for the band edges. Spin–orbit coupling and zero-point motion are left out. Charged cells have Kumagai and Oba's correction, and vertical levels that of Gake et al., both in our own code, with the film's dielectric constants from perturbation theory in r²SCAN, at Γ in one to three of its cells.", "known_error": "In our tests, mostly on vacancies, H and main-group guests in oxides and nitrides, a site's thermodynamic level in HSE06 moved by 0.05 eV in VASP at the same structures (root mean square), by 0.2 in a cell four times as large, and by 0.2 with 60% more starts, which moved a mean of six sites by 0.1. Most hardly moved, and a few by 1 eV or more. Those starts moved HSE06's vertical levels by 0.4 eV, and formation energies in both HSE06 and r²SCAN by 0.2, apart from two sites in Si₃N₄. Where we compared them, HSE06's gaps of such cells lay from about 1.5 eV under measured ones (SiO₂ and AlN) to about 1 over (Nb₂O₅), so whether a level near an edge is in a real film's gap isn't settled.", "check_against_measurements": "In HSE06, eleven vertical levels in amorphous oxides were 0.9 eV from measured absorption, photoemission and detrapping energies (root mean square), which misses our bar of 0.6, though an absorption also has the attraction that these leave out. The error in a change was 1.2 eV, against 2.1 for predicting none. HSE06's thermodynamic levels in two silicate glasses failed against redox potentials in melts: under 80% of pairs were in order, and changes were worse than predicting none. A melt compensates each charge and these cells don't, and the errors follow the defect's charge, by about 1 eV for each unit.", "definitions": "A level is the Fermi level at which two relaxed charges are equal in energy, whatever barrier lies between them. A vertical level keeps the atoms of its first charge, and has no attraction between electron and hole. Each method's edges are its own highest filled and lowest empty levels of the same cell with nothing added. They can be tail states, and they and the film's own traps can lie on the miscoordinated atoms that a fast quench leaves. U is the level at which a charge gains an electron less that at which it loses one. It is given only at sites where every carrier is on or beside the defect, and the spin on the Mo changes in both steps with no bond between anions made or broken, so its mean needn't be the difference of the mean levels. A carrier counts as spread if under about half of it lies in a sphere of 15 atoms' volume. So small a cell can't hold a shallow, hydrogen-like state. A state with no unpaired electron is spin-restricted. Each method has its own state of each charge, which is the lowest that it found, except that one with a spread carrier has to be 0.7 eV lower to count, and one with a carrier trapped elsewhere 0.5 eV. Charges that weren't tried can be lower, as the film itself can trap further carriers. A bond is any contact within 0.45 Å of the covalent radii's sum that no third atom bridges at over 80°. Formation energies have the Fermi level at the method's own valence edge, and exchange atoms with bcc Mo and hcp Y. They leave out what the glass itself gained, where undoing the defect shows a gain. If the Mo held all the change, its formal valence would be the charge plus 3.", "charges_tried": ["+3", "+2", "+1", "0", "−1"], "sites": 6, "levels": [{"charges": "+3/+2", "above_valence_edge_in_hse06_ev": {"mean": 2.04, "standard_deviation": 0.27, "sites": 6}, "below_conduction_edge_in_hse06_ev": {"mean": 3.16, "standard_deviation": 0.29, "sites": 6}, "above_valence_edge_by_site_in_hse06_ev": [2.25, 1.85, 1.92, 2.45, 2.08, 1.71], "above_valence_edge_in_r2scan_ev": {"mean": 1.48, "standard_deviation": 0.3, "sites": 6}}, {"charges": "+2/+1", "above_valence_edge_in_hse06_ev": {"mean": 2.75, "standard_deviation": 0.26, "sites": 6}, "below_conduction_edge_in_hse06_ev": {"mean": 2.44, "standard_deviation": 0.28, "sites": 6}, "above_valence_edge_by_site_in_hse06_ev": [3.01, 2.41, 2.69, 3.0, 2.9, 2.5], "above_valence_edge_in_r2scan_ev": {"mean": 2.09, "standard_deviation": 0.25, "sites": 6}}, {"charges": "+1/0", "above_valence_edge_in_hse06_ev": {"mean": 3.25, "standard_deviation": 0.23, "sites": 6}, "below_conduction_edge_in_hse06_ev": {"mean": 1.95, "standard_deviation": 0.28, "sites": 6}, "above_valence_edge_by_site_in_hse06_ev": [3.4, 3.28, 2.89, 3.43, 3.43, 3.06], "above_valence_edge_in_r2scan_ev": {"mean": 2.53, "standard_deviation": 0.23, "sites": 6}}, {"charges": "0/−1", "above_valence_edge_in_hse06_ev": {"mean": 4.33, "standard_deviation": 0.34, "sites": 6}, "below_conduction_edge_in_hse06_ev": {"mean": 0.86, "standard_deviation": 0.24, "sites": 6}, "above_valence_edge_by_site_in_hse06_ev": [4.9, 4.3, 4.5, 3.91, 4.08, 4.31], "above_valence_edge_in_r2scan_ev": {"mean": 3.52, "standard_deviation": 0.29, "sites": 6}}], "vertical_levels": [{"from_charge": "+3", "to_charge": "+2", "above_valence_edge_in_hse06_ev": {"mean": 3.25, "standard_deviation": 0.34, "sites": 6}, "below_conduction_edge_in_hse06_ev": {"mean": 1.95, "standard_deviation": 0.34, "sites": 6}, "above_valence_edge_by_site_in_hse06_ev": [3.47, 2.99, 3.16, 3.8, 3.22, 2.86]}, {"from_charge": "+2", "to_charge": "+3", "above_valence_edge_in_hse06_ev": {"mean": 0.87, "standard_deviation": 0.18, "sites": 6}, "below_conduction_edge_in_hse06_ev": {"mean": 4.33, "standard_deviation": 0.21, "sites": 6}, "above_valence_edge_by_site_in_hse06_ev": [1.04, 0.74, 0.78, 1.07, 0.96, 0.63]}, {"from_charge": "+2", "to_charge": "+1", "above_valence_edge_in_hse06_ev": {"mean": 3.97, "standard_deviation": 0.32, "sites": 6}, "below_conduction_edge_in_hse06_ev": {"mean": 1.22, "standard_deviation": 0.33, "sites": 6}, "above_valence_edge_by_site_in_hse06_ev": [4.26, 3.53, 3.95, 4.3, 4.14, 3.66]}, {"from_charge": "+1", "to_charge": "+2", "above_valence_edge_in_hse06_ev": {"mean": 1.5, "standard_deviation": 0.15, "sites": 6}, "below_conduction_edge_in_hse06_ev": {"mean": 3.69, "standard_deviation": 0.22, "sites": 6}, "above_valence_edge_by_site_in_hse06_ev": [1.6, 1.3, 1.45, 1.65, 1.65, 1.36]}, {"from_charge": "+1", "to_charge": "0", "above_valence_edge_in_hse06_ev": {"mean": 4.46, "standard_deviation": 0.19, "sites": 5}, "below_conduction_edge_in_hse06_ev": {"mean": 0.77, "standard_deviation": 0.18, "sites": 5}, "above_valence_edge_by_site_in_hse06_ev": [4.64, 4.37, 4.37, 4.69, null, 4.26], "notes_on_hse06": ["At 1 of the 6 sites there is no value, as a carrier lay away from the defect, the orbital nearest the gap wasn't the defect's, the changed state wasn't found on it, or a calculation failed. The mean leaves such sites out."]}, {"from_charge": "0", "to_charge": "+1", "above_valence_edge_in_hse06_ev": {"mean": 1.93, "standard_deviation": 0.24, "sites": 6}, "below_conduction_edge_in_hse06_ev": {"mean": 3.26, "standard_deviation": 0.22, "sites": 6}, "above_valence_edge_by_site_in_hse06_ev": [2.19, 2.13, 1.61, 2.08, 1.72, 1.87]}, {"from_charge": "0", "to_charge": "−1", "above_valence_edge_in_hse06_ev": {"mean": 5.4, "standard_deviation": 0.07, "sites": 4}, "below_conduction_edge_in_hse06_ev": {"mean": -0.23, "standard_deviation": 0.11, "sites": 4}, "above_valence_edge_by_site_in_hse06_ev": [null, 5.36, 5.43, 5.48, 5.33, null], "notes_on_hse06": ["At 2 of the 6 sites there is no value, as a carrier lay away from the defect, the orbital nearest the gap wasn't the defect's, the changed state wasn't found on it, or a calculation failed. The mean leaves such sites out.", "At 4 of the 6 sites it lies within the conduction band."]}, {"from_charge": "−1", "to_charge": "0", "above_valence_edge_in_hse06_ev": {"mean": 2.92, "standard_deviation": 0.56, "sites": 6}, "below_conduction_edge_in_hse06_ev": {"mean": 2.28, "standard_deviation": 0.48, "sites": 6}, "above_valence_edge_by_site_in_hse06_ev": [3.67, 2.31, 3.43, 2.51, 2.48, 3.11]}], "u_by_charge_in_hse06_ev": {"+2": {"mean": 0.71, "standard_deviation": 0.12, "sites": 6}, "+1": {"mean": 0.49, "standard_deviation": 0.22, "sites": 6}, "0": {"mean": 1.09, "standard_deviation": 0.45, "sites": 6}}, "states_in_hse06": [{"charge": "+3", "sites_where_it_is_the_lowest_of_the_charges_tried_somewhere_in_the_gap": 6, "sites_by_unpaired_electrons": {"0": 6}, "bonds_of_the_added_Mo": {"O": {"mean_number": 5.7, "mean_length_angstrom": 1.91}}, "formation_energy_in_r2scan_ev": {"mean": -0.33, "standard_deviation": 0.56, "sites": 6}}, {"charge": "+2", "sites_by_where_its_carriers_lie": {"on or beside the defect": 6}, "sites_where_it_is_the_lowest_of_the_charges_tried_somewhere_in_the_gap": 6, "sites_by_unpaired_electrons": {"1": 6}, "sites_by_element_with_most_spin": {"Mo": 6}, "spin_on_the_added_Mo_where_the_state_has_unpaired_electrons": {"mean": 0.77, "standard_deviation": 0.02, "sites": 6}, "bonds_of_the_added_Mo": {"O": {"mean_number": 5.7, "mean_length_angstrom": 1.98}}, "formation_energy_in_r2scan_ev": {"mean": 1.15, "standard_deviation": 0.45, "sites": 6}}, {"charge": "+1", "sites_by_where_its_carriers_lie": {"on or beside the defect": 6}, "sites_where_it_is_the_lowest_of_the_charges_tried_somewhere_in_the_gap": 6, "sites_by_unpaired_electrons": {"2": 6}, "sites_by_element_with_most_spin": {"Mo": 6}, "spin_on_the_added_Mo_where_the_state_has_unpaired_electrons": {"mean": 1.58, "standard_deviation": 0.02, "sites": 6}, "bonds_of_the_added_Mo": {"O": {"mean_number": 5.8, "mean_length_angstrom": 2.06}}, "formation_energy_in_r2scan_ev": {"mean": 3.23, "standard_deviation": 0.45, "sites": 6}}, {"charge": "0", "sites_by_where_its_carriers_lie": {"on or beside the defect": 6}, "sites_where_it_is_the_lowest_of_the_charges_tried_somewhere_in_the_gap": 6, "sites_by_unpaired_electrons": {"3": 6}, "sites_by_element_with_most_spin": {"Mo": 6}, "spin_on_the_added_Mo_where_the_state_has_unpaired_electrons": {"mean": 2.39, "standard_deviation": 0.05, "sites": 6}, "bonds_of_the_added_Mo": {"O": {"mean_number": 5.7, "mean_length_angstrom": 2.16}}, "formation_energy_in_r2scan_ev": {"mean": 5.76, "standard_deviation": 0.51, "sites": 6}}, {"charge": "−1", "sites_by_where_its_carriers_lie": {"on or beside the defect": 6}, "sites_where_it_is_the_lowest_of_the_charges_tried_somewhere_in_the_gap": 6, "sites_by_unpaired_electrons": {"2": 3, "4": 3}, "sites_by_element_with_most_spin": {"Mo": 6}, "spin_on_the_added_Mo_where_the_state_has_unpaired_electrons": {"mean": 2.43, "standard_deviation": 0.86, "sites": 6}, "bonds_of_the_added_Mo": {"O": {"mean_number": 4.8, "mean_length_angstrom": 2.19}}, "formation_energy_in_r2scan_ev": {"mean": 9.28, "standard_deviation": 0.41, "sites": 6}}], "film": {"cells": 6, "atoms_in_a_cell": {"O": 63, "Y": 42}, "atoms_of_all_its_cells_by_number_of_bonds_in_r2scan": {"O": {"3": 35, "4": 296, "5": 45, "6": 2}, "Y": {"5": 39, "6": 160, "7": 53}}, "density_in_r2scan_rvv10_g_per_cm3": 5.09, "static_dielectric_constant_in_r2scan": 17.94, "electronic_dielectric_constant_in_r2scan": 3.91, "gap_in_hse06_ev": 5.2, "gap_in_r2scan_ev": 4.19, "cells_found_to_trap_one_hole_stably_with_nothing_added_in_hse06": "6 of 6", "level_of_that_hole_above_valence_edge_in_hse06_ev": {"mean": 0.88, "standard_deviation": 0.12, "sites": 6}, "cells_found_to_trap_one_electron_stably_with_nothing_added_in_hse06": "6 of 6", "level_of_that_electron_above_valence_edge_in_hse06_ev": {"mean": 4.74, "standard_deviation": 0.13, "sites": 6}}, "run_times": ["a batch of r²SCAN relaxations in our DFT code, 140 runs (105 atoms): 16 to 954 s each on 16 vCPUs (AMD EPYC, Intel Xeon).", "a batch of r²SCAN single points in our DFT code, 6 runs (105 atoms): 10 to 14 s each on 16 vCPUs (AMD EPYC).", "a batch of HSE06 relaxations in our DFT code, 48 runs (105 atoms): 71 to 1,342 s each on 16 vCPUs (AMD EPYC, Intel Xeon).", "a batch of HSE06 single points in our DFT code, 12 runs (105 atoms): 34 to 2,485 s each on 16 vCPUs (AMD EPYC)."]}